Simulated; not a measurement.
{"formula": "InP", "space_group": "F-43m", "property": "relaxed structure and ground state", "method": {"name": "r²SCAN+D3", "program": "dft", "in_general": "The crystal is relaxed with density functional theory in a plane-wave PAW code, using r²SCAN+D3, with spin. That is r²SCAN, a meta-GGA functional, with the D3(BJ) correction for dispersion forces. DFT starts from a learned potential's guess (PET-MAD or PET-OMat) where that lies near the starting structure, and from the starting structure too where the guess goes far. A few collinear magnetic orders are tried wherever a moment survives, and the relaxation keeps the starting symmetry unless such an order lowers it. All this is at 0 K, for perfectly ordered crystals, without zero-point energy, spin–orbit coupling or a Hubbard U. D3 adds an attraction between pairs of atoms, whose strength goes by their elements and their numbers of neighbours. It is used with Becke–Johnson damping and without its three-body term. D4 has one, but its pair terms differ too, since they depend on charges and have other fitted numbers. In the binding between layers, chains or molecules, that difference outweighed the triples in about half of 38 crystals that we compared. For some elements the pairs' strength can change abruptly with the number of neighbours, which put steps of up to 75 meV per atom in the energies of their measured crystals as we scaled the cells. Such steps turned up with Cr, Mn, Fe, Co, Ni, Ge, Mo, Tc, Ru, Pd, In, Sn, W, Re, Tl and Pb, though seldom with some of them."}, "notes": ["The dispersion term of r²SCAN+D3 can change abruptly with an atom's number of neighbours. As we scaled measured crystals' cells, this put steps of up to 5 meV per atom in the energies of some with In. We didn't check this crystal or its elements' references for such a step. One could make its cell and energy wrong."], "structure": {"cell": {"a": 5.881}, "sites": [["In", "4a", 0, 0, 0], ["P", "4c", 0.25, 0.25, 0.25]], "relaxed_in": "r²SCAN+D3", "starting_structure": "a measured one from the Crystallography Open Database", "before_relaxation": {"space_group": "F-43m", "cell": {"a": 5.869}, "sites": [["In", "4a", 0, 0, 0], ["P", "4c", 0.25, 0.25, 0.25]]}}, "values": {"volume_Å3_per_atom": 25.42, "density_g_per_cm3": 4.76, "formation_energy_eV_per_atom": -0.363, "band_gap_eV": 1.11, "least_direct_gap_eV": 1.11, "magnetic_order": "none"}, "measured": ["Measured at an unlisted temperature: a = 5.869 Å (Wyckoff, Crystal Structures, volume 1, 1963; COD 9008852). The relaxed volume is 0.6% larger."], "notes_on_the_results": {"notes": ["Relaxed InP: space group F-43m, 2 atoms in the primitive cell, 25.42 Å³ per atom, 4.76 g/cm³", "Neighbours: In has 4 P at 2.55 Å [InP₄ tetrahedron]. P has 4 In at 2.55 Å.", "Formation energy: −0.363 eV per atom, from fcc In (space group Fm-3m, not its usual form) and black P (space group Cmce; measured enthalpies start from red P or else from white P, which lies higher).", "Magnetism: no moments survive from a start with parallel spins.", "Band gap (r²SCAN+D3): 1.11 eV, direct, at Γ."]}, "run_times": {"this_calculation": ["r²SCAN+D3 single point, 2 runs (2 atoms): 1 s (9×9×9 k-mesh) and 3 s (6×6×6 k-mesh, spin-polarised) on 4 vCPUs (Intel Xeon).", "r²SCAN+D3 relaxation (2 atoms, 6×6×6 k-mesh, 4 steps): 3 s on 4 vCPUs (Intel Xeon).", "r²SCAN+D3 single point with band energies, 2 runs (2 atoms, 6×6×6 k-mesh): 2 s (bands at 45 k-points) and 2 s (bands at 8 k-points) on 4 vCPUs (Intel Xeon).", "s-dftd3, D3 dispersion energies at several volumes (2 atoms): 1 s on 4 vCPUs (AMD EPYC).", "Together these used 48 vCPU-seconds."]}}